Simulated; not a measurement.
{"formula": "V2WO8", "space_group": "Cm", "property": "point defect", "of": {"defect": "V on W's site"}, "method": {"name": "r²SCAN supercell at one k-point, searched from several starting structures in PBEsol, relaxed in VASP, given its energies by single points in our DFT code, corrected for its size, and set against HSE06's band edges", "program": "VASP 6.6.1 for the supercells' structures, with our DFT code for their energies, our DFT code for the band edges and the permittivity, and pydefect 0.10.1 for the correction", "known_error": "This sort of defect wasn't checked systematically, but donors' levels deeper than 0.1 eV were 0.4 eV from measured ones on average, and anion vacancies' 0.6 eV; formation energies were 0.5 eV off for Schottky and Frenkel pairs, nearly all in halides, and a like calculation of neutral oxygen vacancies was 0.8 eV off. All those tests but the oxygen vacancies' had VASP's energies for the supercells, and not our DFT code's. The cells weren't relaxed again in our DFT code, which would usually change the energies only slightly."}, "notes": ["Charges from +3 to −1 were calculated, in a supercell of 99 atoms whose images lie 11.0 Å apart. There, at one mean-value k-point, away from Γ, VASP relaxed 22 defect structures with PBEsol, and then, with r²SCAN, the best at each charge that the defect held. A relaxation stops, often at its first step in the second functional, once it is predicted to gain under 4 meV more in the first or 8 meV in the second, and that gain is counted. One that runs out of steps may have up to 50 meV left. The size correction (after Kumagai and Oba) uses a static permittivity of 6 to 127 by axis.", "Where V has a partly filled d or f shell, its levels are less sure, since r²SCAN misplaces such a shell.", "Its structure at a charge of +1 isn't described here, and may differ by bonds that are broken or made. Only the nearest neighbours are listed, so longer bonds may be left out. In such a compound of V and W, HSE06's gap may be too wide as well as too narrow, and the levels' depths err with it. The edges' error also passes into the formation energies of charged states, and of those with a shallow or localised carrier.", "The remaining notes are on the crystal's structure and ground state.", "The gap in r²SCAN is typically 20 to 30% too narrow, by our tests."], "caution": "Some of these results are doubtful; see the notes after them.", "structure": {"cell": {"a": 18.967, "b": 3.665, "c": 4.107, "beta": 90.12}, "sites": [["V", "2a", 0, 0, 0], ["V", "2a", 0.3792, 0, 0.2066], ["W", "2a", 0.1899, 0, 0.0252], ["O", "2a", 0.0007, 0, 0.6158], ["O", "2a", 0.0908, 0, 0.0978], ["O", "2a", 0.1898, 0, 0.6052], ["O", "2a", 0.2884, 0, 0.1023], ["O", "2a", 0.3777, 0, 0.5907], ["O", "2a", 0.4806, 0, 0.0955], ["O", "2a", 0.6894, 0, 0.1147], ["O", "2a", 0.8981, 0, 0.112]], "relaxed_in": "r²SCAN", "starting_structure": "a calculated one from the Alexandria database"}, "values": {"host_band_gap_eV": 2.67, "stable_charges": null, "transition_levels": [{"charges": "+2/+1", "above_valence_band_eV": null, "below_conduction_band_eV": null}, {"charges": "+1/-1", "above_valence_band_eV": null, "below_conduction_band_eV": null}], "formation_energy_with_fermi_level_at_valence_band_top_eV": {"+2": null, "+1": null, "-1": 2.64}, "formation_energy_with_fermi_level_in_mid_gap_eV": 1.31, "growth_for_these_energies": {"favours_the_defect": "most", "chemical_potentials_from_elements_at_0_K_eV": {"V": -5.92, "W": -5.95}, "in_equilibrium_with": ["the phases into which the crystal would decompose, in its place", "O₂ gas at 1000 K and 1 bar", "solid V₂O₅ from our own calculations", "solid WO₃ from the Materials Project"]}, "opposite_growth": {"chemical_potentials_from_elements_at_0_K_eV": {"V": -5.16, "W": -5.04}, "in_equilibrium_with": ["the phases into which the crystal would decompose, in its place", "solid V₂O₅ from our own calculations", "solid WO₃ from the Materials Project", "solid V₆O₁₃ from the Materials Project"], "adds_to_formation_energy_eV": 0.15}, "unpaired_electrons": {"+2": null, "+1": 0, "-1": 0}}, "ground_state": {"method": "r²SCAN", "program": "our DFT code", "energy_above_hull_meV_per_atom": 25, "magnetic_order": "none"}, "notes_on_the_results": {"notes": ["Aligned by the mean electrostatic potential, HSE06's valence-band top lies 0.68 eV below r²SCAN's, and its conduction-band bottom 0.43 eV above r²SCAN's, whose gap is 1.55 eV with the supercell's settings. These values leave out spin–orbit coupling, which hardly changes the ground state's gap. Unless it is said below, a deep level stays put while those edges move, so its depth changes by that edge's shift.", "The formation energies and levels are from single points in our DFT code with r²SCAN, at the same k-point, on the structures that VASP relaxed: the perfect cell's and the defect's at charges of +3, +2, +1, 0 and −1, and also as the trapped hole distorts it. The elements' energies are our DFT code's too, as the chemical potentials are. The structures, the spins, the orbitals that decide which states count and the relaxation that follows a capture are VASP's. So are r²SCAN's own gap and band edges above.", "At a charge of −1, it has 5 O at 1.63 to 1.88 Å, where W had 5 O at 1.73 to 1.90 Å. At a charge of +2, with one unpaired electron and 83% of the atoms' spin on two O, it has 5 O at 1.70 to 1.97 Å, where W had 5 O at 1.73 to 1.90 Å (of which 1 O is now 2.08 Å away), and lies 0.7 Å off the site, and one O atom has moved 1.0 Å off its site, and two O have formed a bond of 1.33 Å.", "These energies put the crystal 25 meV per atom above its competing phases of other formulas, which is within the functional's error, so it is taken as level with them, which narrows the chemical potentials' range or fixes them.", "The following capture's numbers are only for information, and aren't settled, since one of its two states is never stable. At a charge of 0 the defect can capture an electron from the conduction-band bottom, which frees 2.01 eV. The atoms then move, by 2.8 amu^½ Å in mass-weighted distance, and give 1.05 eV to phonons, so the emission peaks at 0.96 eV. Of that relaxation, 0.30 eV is the correction for the cell's size, mostly for the ions' polarisation beyond it. The motion and its forces are only those within the cell. By the forces that set off that motion, the phonons' mean energy is 64 meV, and so the Huang–Rhys factor is 16. That makes the band 0.61 eV wide at half its height in the cold, and 0.66 eV at 300 K. The two states' parabolas cross 0.22 eV up, which is the classical barrier to capture without light. Any error in HSE06's gap passes into these energies. This capture is at the level (0/−1), 0.66 eV above the valence-band top and 2.01 eV below the conduction-band bottom. That isn't among the levels above, since the state at a charge of 0 misses being stable by 0.32 eV where it comes nearest. In that state the hole traps itself. It is shared by two O, which close from 2.63 to 2.41 Å and hold 52% and 33% of its orbital.", "The closed shell at a charge of +1 came out unstable beside a stable open one, from whose structure it wasn't started. So a lower form or spin of it may have been missed, and its energy and levels aren't settled.", "These numbers aren't settled, and are only for information. With the Fermi level at the valence-band top, the formation energy came out at 1.11 eV at a charge of +1.", "With the Fermi level at the valence-band top, the formation energy is 1.99 eV at a charge of 0. By these runs that charge is never stable.", "O₂ is taken as no richer than at 1000 K and 1 bar, and all else is at 0 K. With the Fermi level near enough to the valence-band top, or less than 0.02 eV below the conduction-band bottom, its energy is below zero, so it would form until it had pushed the Fermi level back.", "With two or more holes, this defect may have a lower structure than the search found, since two O atoms can then bond, and not every pair was tried. So the values that this is likeliest to change aren't given, and the others are for the structures that were found."]}, "run_times": {"this_property": ["Our DFT code, r²SCAN single point (11 atoms, 60 k-points): 7 s on 4 vCPUs (AMD EPYC).", "Our DFT code, HSE06 single point with band energies (11 atoms, 64 k-points, bands at 5 k-points): 89 s on 16 vCPUs (AMD EPYC).", "Our DFT code, r²SCAN single point with band energies (11 atoms, 189 k-points, bands at 4 k-points): 16 s on 4 vCPUs (AMD EPYC).", "Our DFT code, r²SCAN DFPT Γ-point phonons, permittivity and Born charges with their ground state (11 atoms, 100 k-points, further k-points of its own for the field's response): 35 s on 16 vCPUs (AMD EPYC).", "Our DFT code, r²SCAN DFPT Γ-point phonons with their ground state (11 atoms, 432 k-points): 59 s on 16 vCPUs (AMD EPYC).", "pydefect, finite-size charge corrections, 32 runs: 2 to 7 s each on 4 vCPUs, summing to 2.0 min.", "Our DFT code, r²SCAN single point, 7 runs (99 atoms, 1 k-point): from 73 s (charged cell) to 3.0 min (spin-polarised) on 4 vCPUs (Intel Xeon), summing to 13 min.", "Our DFT code, r²SCAN single point with band energies (11 atoms, 189 k-points, bands at 19 k-points): 20 s on 4 vCPUs (Intel Xeon).", "Its runs, timed or not, include those on the perfect crystal, and any on an element, but not those behind its hull of competing phases."]}}